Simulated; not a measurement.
{"formula": "YAl7N8", "space_group": "Cm", "property": "large polarons", "method": {"name": "r²SCAN, by Fröhlich's model and Feynman's solution of it, from the band masses, the Born charges and the vibrations at Γ", "program": "dft", "known_error": "In our tests on six simple semiconductors and halides, the electrons' coupling lay within 20% of the value that follows from measurements in five (listed by Devreese, arXiv:cond-mat/0004497) and was half of it in CuCl (whose measured phonon we took from memory), and holes, edges of d or f bands and compounds of Pb, Bi or Po weren't tested."}, "notes": ["Masses are in electron masses, at the polar phonons' energy from each band edge, and α is the Fröhlich coupling. The model leaves out short-range forces, which can trap a carrier whatever its α.", "The remaining notes are on the crystal's structure and ground state.", "The gap in r²SCAN is typically 20 to 30% too narrow, by our tests."], "structure": {"cell": {"a": 10.182, "b": 6.377, "c": 7.505, "beta": 132.21}, "sites": [["Y", "2a", 0, 0, 0], ["Al", "2a", 0.0957, 0, 0.6747], ["Al", "2a", 0.5066, 0, 0.017], ["Al", "2a", 0.5782, 0, 0.6701], ["Al", "4b", 0.2526, 0.2555, 0.5069], ["Al", "4b", 0.3453, 0.2474, 0.1841], ["N", "2a", 0.219, 0, 0.0078], ["N", "2a", 0.285, 0, 0.6752], ["N", "2a", 0.7011, 0, 0.0124], ["N", "2a", 0.7467, 0, 0.6391], ["N", "4b", 0.0348, 0.2706, 0.1953], ["N", "4b", 0.4445, 0.2547, 0.5126]], "relaxed_in": "r²SCAN", "starting_structure": "an ordered model of a disordered alloy, made by putting other elements into a structure from the Materials Project or the Crystallography Open Database and relaxing it with the learned potential PET-OMat"}, "values": {"electron_frohlich_coupling": 0.698, "electron_polaron_binding_meV": 71, "electron_polaron_mass_m_e": 0.34, "hole_frohlich_coupling": 3.1, "hole_polaron_binding_meV": null, "hole_polaron_mass_m_e": null, "mean_longitudinal_polar_phonon_meV": 102}, "ground_state": {"method": "r²SCAN", "program": "dft", "energy_above_hull_meV_per_atom": 152, "magnetic_order": "none"}, "notes_on_the_results": {"notes": ["ε∞ is 4.62 and ε₀ is 9.33, and 1/ε∞ − 1/ε₀, as a mean over directions, is 0.109. The longitudinal polar modes that screen most lie at about 102 meV.", "Electrons: the conductivity mass is 0.30, and α uses ⟨√m⟩² = 0.30. Summed over the polar modes, α is 0.70, and with a mean phonon of 102 meV the length √(ħ/2mω) is 11.1 Å. The polaron is bound by 71.5 meV, and its mass is 0.34.", "Holes: the conductivity mass is 5.4, and α uses ⟨√m⟩² = 5.9. Summed over the polar modes, α is 3.10, and with a mean phonon of 101 meV the length √(ħ/2mω) is 2.5 Å. The polaron is bound by 328 meV, and its mass is 11. By direction and band, the masses run from about 3.1 to 9.7 or more, so one mass stands for them only roughly. The polaron's binding and mass count as no value, and α is rough, since the length is too short for a model that treats the crystal as a continuum."]}, "run_times": {"this_property": ["r²SCAN DFPT Γ-point phonons, permittivity and Born charges with their ground state (16 atoms, 45 k-points, 45-point k-mesh for the density and further k-points of its own for the field's response): 26 s on 16 vCPUs (AMD EPYC).", "r²SCAN single point with band energies, 2 runs (16 atoms, 45 k-points): 7 s (bands at 105 k-points) and 11 s (bands at 189 k-points) on 16 vCPUs (AMD EPYC).", "Together these used 12 vCPU-minutes."]}}